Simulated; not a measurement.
{"formula": "TaNi2Se3", "space_group": "P2_1/m", "property": "altermagnetism and spin splitting", "method": {"name": "r²SCAN+rVV10", "program": "dft", "known_error": "Its classing of a given order agreed with a second analysis for all 137 antiferromagnets in our tests, so it is as sure as the calculated order and structure."}, "notes": ["The values leave out spin–orbit coupling."], "caution": "The crystal's structure or ground state is in some doubt; see the notes after the results.", "structure": {"cell": {"a": 6.997, "b": 3.528, "c": 9.658, "beta": 104.94}, "sites": [["Ni", "2e", 0.0571, 0.25, 0.4312], ["Ni", "2e", 0.5938, 0.25, 0.0893], ["Ta", "2e", 0.2194, 0.25, 0.7031], ["Se", "2e", 0.5767, 0.25, 0.8369], ["Se", "2e", 0.7154, 0.25, 0.4915], ["Se", "2e", 0.9486, 0.25, 0.1726]], "relaxed_in": "r²SCAN+rVV10", "starting_structure": "a calculated one, made by putting other elements into a structure from the Materials Project or the Crystallography Open Database and relaxing it with the learned potential PET-OMat"}, "values": {"is_altermagnet": false, "largest_spin_moment_within_a_sphere_μB": 0.23}, "ground_state": {"method": "r²SCAN+rVV10", "program": "dft", "energy_above_hull_meV_per_atom": 14, "magnetic_order": "antiferromagnetic", "kind_of_order_is_decided_in_this_method": false}, "notes_on_the_results": {"notes": ["In the calculated order, spins are opposed in half of the Ni2–Ni2 pairs at 2.58 Å and in all at 3.53 Å. An element's sites are numbered as they come in the structure. The real crystal's pattern can be another.", "It isn't an altermagnet, since a translation takes one spin's atoms to the other's, which makes the two spins' bands the same at every k-point. None of the orders that were searched is one.", "The remaining notes are on the crystal's structure and ground state.", "The magnetic order is undecided, since the lowest states are too close to rank with confidence. DFT often gives a metal weak moments that the real one lacks, so this one's may not be real."]}}